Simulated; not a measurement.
{"formula": "CaAl2Si2O7(OH)2·H2O", "space_group": "Pna2_1", "property": "band gap", "method": {"name": "HSE06, without phonons or spin–orbit coupling, but for the values that name the coupling", "program": "dft"}, "values": {"band_gap_eV": 7.13, "gap_type": "direct", "valence_top_at": "Γ", "conduction_bottom_at": "Γ", "least_direct_gap_eV": 7.13, "band_gap_with_spin_orbit_eV": 7.13}, "structure": {"cell": {"a": 13.076, "b": 8.758, "c": 5.866}, "sites": [["Ca", "4a", 0.2483, 0.0812, -0.0249], ["Al", "4a", -0.0018, 0.5031, 0.2441], ["Al", "4a", -0.001, 1.0003, 0.7383], ["H", "4a", 0.0251, 0.7816, 0.4892], ["H", "4a", 0.105, 0.3304, 0.0139], ["H", "4a", 0.1706, 0.8776, 0.4978], ["H", "4a", 0.2229, 0.4447, 0.9224], ["Si", "4a", 0.1316, 0.2292, 0.489], ["Si", "4a", 0.1344, 0.7267, 0.9921], ["O", "4a", 0.0397, 0.3801, 0.9994], ["O", "4a", 0.0501, 0.888, 0.4901], ["O", "4a", 0.0627, 0.3864, 0.4884], ["O", "4a", 0.0656, 0.8839, 0.9846], ["O", "4a", 0.1182, 0.127, 0.2611], ["O", "4a", 0.1139, 0.1292, 0.7168], ["O", "4a", 0.125, 0.6153, 0.7715], ["O", "4a", 0.1166, 0.626, 0.2192], ["O", "4a", 0.2466, 0.861, 0.506], ["O", "4a", 0.2488, 0.2992, 0.4999]], "relaxed_in": "r²SCAN", "starting_structure": "a measured one from the Crystallography Open Database"}, "ground_state": {"method": "r²SCAN", "program": "dft", "energy_above_hull_meV_per_atom": 0, "band_gap_eV": 6.02, "magnetic_order": "none"}, "notes_on_the_results": {"notes": ["Spin–orbit coupling doesn't change the gap in r²SCAN on this structure, and so is taken not to change HSE06's."], "on_the_method": {"known_error": "In our tests on 19 crystals other than halides to which it gave over 6 eV, HSE06 missed the measured gap, mostly an edge of absorption, by 0.65 eV on average, and was usually too narrow."}}, "run_times": {"this_property": ["HSE06 single point with band energies (76 atoms, 18 k-points, bands at 6 k-points): 54 s on 32 vCPUs (AMD EPYC).", "r²SCAN+SOC single point with band energies (76 atoms, 16 k-points, with a search for the band edges over many further k-points): 7.6 min on 16 vCPUs (AMD EPYC).", "Together these used 2.5 vCPU-hours.", "Of these, the runs added for a study of the band edges with spin–orbit coupling (methods run: r²SCAN+SOC) used 2.0 vCPU-hours.", "A calculation may also rest on runs that weren't added for it."]}}